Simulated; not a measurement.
{"formula": "CsFe2PdBr8", "space_group": "P1", "property": "a calculation that gave no result", "of": {"calculation": "magnetocrystalline anisotropy", "settings": {"functional": "r2SCAN", "self-consistent": false}}, "method": {"name": "magnetocrystalline anisotropy, for the crystal as relaxed in r²SCAN+U+rVV10 (U = 2.5 eV on Fe)", "program": "dft"}, "notes": ["The remaining notes are on the crystal's structure and ground state.", "r²SCAN+U+rVV10 can choose the wrong magnetic order, or give one to a crystal that really has none.", "With a U, an order of the d orbitals can distort a crystal far more than it really does."], "caution": "The crystal's structure or ground state is in some doubt; see the notes after the results.", "structure": {"cell": {"a": 6.531, "b": 6.535, "c": 9.81, "alpha": 81.12, "beta": 80.89, "gamma": 68.87}, "sites": [["Cs", "1a", 0, 0, 0], ["Fe", "1a", 0.3771, 0.3779, 0.2901], ["Fe", "1a", 0.6017, 0.6012, 0.6913], ["Pd", "1a", 0.9981, 0.9971, 0.4917], ["Br", "1a", 0.2123, 0.709, 0.6905], ["Br", "1a", 0.2338, 0.2332, 0.5135], ["Br", "1a", 0.2854, 0.7847, 0.2994], ["Br", "1a", 0.3235, 0.3328, 0.0619], ["Br", "1a", 0.6762, 0.678, 0.8995], ["Br", "1a", 0.7092, 0.2118, 0.6913], ["Br", "1a", 0.7564, 0.7547, 0.4862], ["Br", "1a", 0.7835, 0.2836, 0.3009]], "relaxed_in": "r²SCAN+U+rVV10 (U = 2.5 eV on Fe)", "starting_structure": "a calculated one from the Alexandria database"}, "ground_state": {"method": "r²SCAN+U+rVV10", "program": "dft", "energy_above_hull_meV_per_atom": 98, "magnetic_order": "ferrimagnetic"}, "notes_on_the_results": {"notes": ["The anisotropy is not settled, since the spins' response to spin–orbit coupling comes out unstable. An unstable response may be the method's fault, or the calculated collinear order may be no minimum.", "The remaining notes are on the crystal's structure and ground state.", "The crystal's structure is within 0.1 Å of space group Cm.", "The crystal's relaxation began in space group C2/m with 12 atoms in the primitive cell, and didn't keep that symmetry.", "The crystal has moments on Pd, which has no U, and in our tests on such compounds the gap in r²SCAN+U+rVV10 was typically a third of HSE06's."]}, "run_times": {"this_calculation": ["r²SCAN single point with force-theorem magnetic anisotropy, stopped by an error, 3 runs (12 atoms, 48 k-points, spin-polarised): 1.7 to 2.4 min each on 16 vCPUs (AMD EPYC), summing to 6.1 min."]}}